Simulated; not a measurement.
{"material": "Ag(001) on TeO₂(100) (paratellurite structure)", "family": "metal films on oxides and halides", "design": {"metal": "Ag(001)", "substrate": "TeO2(100)"}, "interface": "Ag(001) on TeO₂(100) (paratellurite structure)", "metal_structure": "fcc", "model": "A clean film on a clean face, at 0 K. It is strained to a common cell with at least six of its atoms to a layer, and never to a smaller one or a multiple of that, even where the two lattices match, so it usually meets the face at many different sites. The work of adhesion is the work to part them, or twice the metal's surface energy if that is less. The contact angle follows from it by the Young–Dupré equation.", "method": "r²SCAN+rVV10 with PAW at 450 eV, in the DFT code. The learned potential PET-MAD searched for the face's reconstruction and the film's placing, and DFT relaxed the lowest that it found, with the ceramic's lower half held and the film's outer layers rigid. There is no dipole correction. Each material's crystal and surface energy, and an insulator's band edges, were calculated once beforehand, and aren't among this design's timed runs.", "check_against_measurements": {"summary": "The work of adhesion was compared with published wetting, mostly read at second hand (Harding 1970, Ogino 1973, Li 1992, Gladkikh 2015, and others). Nearly all is of liquid drops, whose works were divided by 0.78, the median ratio of the liquids' measured tensions to the calculated surface energies. On 46 pairs, changes were 0.73 J/m² off, against 0.84 for predicting none, but changes of substrate alone were no better than predicting none, and Fe, Co and Ni on silica came out about 1 J/m² too low. So the least change is supported only for a change of metal. A single contact angle, fitted to all pairs, does better, at 0.60. Pairs that reacted in the laboratory were left out, though some are allowed here, such as Ti on MgO. The angle was not scored, and the height and the barrier are unchecked. Three pairs that were found later, on Y₂O₃ and BaTiO₃, were missed by 0.4 to 0.6 J/m², and leave those figures nearly as they are. Only 16 of the listed crystals were compared, so the rest are unchecked, as are films of Sb, Bi and compounds.", "properties": {"work of adhesion": {"bar": "missed, with an error in a change of 0.73 J/m² where at most 0.45 was allowed, and 73% of signs right where 80% were needed", "least_change_taken_as_resolved": "0.8 J/m²"}}, "failed": {"a work of adhesion's change between two substrates": "an error in a change of 0.68 J/m², against a bar of 0.45 and 0.60 for predicting no change"}}, "work_of_adhesion_J_per_m2": 0.47, "work_to_part_J_per_m2": 0.47, "work_to_part_before_sides_relax_J_per_m2": 0.59, "work_to_part_by_PET_MAD_J_per_m2": 0.34, "given_back_as_sides_relax_J_per_m2": {"film": 0.04, "ceramic": 0.08}, "contact_angle_degrees": 130, "metal_surface_energy_J_per_m2": 1.29, "ceramic_surface_energy_mean_of_both_faces_J_per_m2": 0.66, "first_layer_above_highest_ceramic_atom_angstrom": 2.25, "first_layer_to_nearest_ceramic_atom": {"Ag–Te": {"least_angstrom": 2.77, "mean_angstrom": 3.42, "film_atoms": 13, "film_atoms_near_the_least": 4, "near_means_within_angstrom": 0.35}, "Ag–O": {"least_angstrom": 2.47, "mean_angstrom": 3.03, "film_atoms": 13, "film_atoms_near_the_least": 5, "near_means_within_angstrom": 0.35}}, "in_the_top_angstrom_of_a_cell_of_the_bare_face": "1 Te and 3 O", "area_angstrom2": 109.6, "film_principal_strains": [0.0356, -0.0198], "angle_as_laid_between_film_shortest_in_plane_bond_and_face_shortest_repeat_degrees": 38.5, "k_mesh": [3, 2, 1], "electron_barrier_with_HSE06_edges_eV": 1.37, "ceramic_HSE06_gap_on_its_mesh_eV": 4.25, "barrier_range_over_the_middle_atoms_eV": 0.31, "barrier_definition": "The bulk's HSE06 conduction edge, lined up on the electrostatic potential at the slab's middle atoms, less the slab's r²SCAN+rVV10 Fermi level. The range is the span of those atoms' line-ups. That span is between single sites of a thin, relaxed slab, and isn't the mean's error. In 173 test designs the innermost atoms alone moved the mean by at most about 0.25 eV.", "bulk_HSE06_and_r2SCAN_edges_seconds_on_16_CPUs": 32, "crystals": ["TeO₂ is indexed in P41212, with a = 4.788 Å, c = 7.630 Å, as DFT relaxed it. It started from the Crystallography Open Database's entry 1530871, which PET-MAD relaxed first."], "structure_relaxed_by_PET_MAD": {"cell_angstrom": [[4.788, 7.63, 0.0], [-9.575, 7.63, 0.0], [0.0, 0.0, 28.462]], "elements": ["Te", "Te", "Te", "O", "O", "O", "O", "O", "O", "O", "O", "O", "O", "O", "O", "Te", "Te", "Te", "Te", "Te", "Te", "O", "O", "O", "O", "O", "O", "O", "O", "O", "O", "O", "O", "Te", "Te", "Te", "Te", "Te", "Te", "O", "O", "O", "O", "O", "O", "O", "O", "O", "O", "O", "O", "Te", "Te", "Te", "Te", "Te", "Te", "O", "O", "O", "O", "O", "O", "O", "O", "O", "O", "O", "O", "Te", "Te", "Te", "Ag", "Ag", "Ag", "Ag", "Ag", "Ag", "Ag", "Ag", "Ag", "Ag", "Ag", "Ag", "Ag", "Ag", "Ag", "Ag", "Ag", "Ag", "Ag", "Ag", "Ag", "Ag", "Ag", "Ag", "Ag", "Ag", "Ag", "Ag", "Ag", "Ag", "Ag", "Ag", "Ag", "Ag", "Ag", "Ag", "Ag", "Ag", "Ag", "Ag", "Ag", "Ag", "Ag", "Ag", "Ag", "Ag", "Ag", "Ag", "Ag", "Ag", "Ag", "Ag"], "positions_angstrom": [[-2.52, 13.245, 5.5], [2.268, 5.615, 5.5], [-2.52, 5.615, 5.5], [-3.99, 12.123, 5.656], [0.797, 4.493, 5.656], [-3.99, 4.493, 5.656], [-0.762, 9.897, 6.436], [-5.55, 9.897, 6.436], [-0.762, 2.267, 6.436], [-7.94, 7.189, 6.24], [1.636, 7.189, 6.24], [-3.152, 7.189, 6.24], [-6.291, 5.097, 7.035], [-6.291, 12.727, 7.035], [-1.504, 5.097, 7.035], [-0.168, 11.277, 7.432], [-4.956, 11.277, 7.432], [-0.168, 3.647, 7.432], [-4.69, 7.7, 7.74], [-9.478, 7.7, 7.74], [0.097, 7.7, 7.74], [-3.539, 9.084, 8.291], [-8.326, 9.084, 8.291], [1.249, 9.084, 8.291], [-1.657, 10.963, 8.88], [-6.445, 10.963, 8.88], [-1.657, 3.333, 8.88], [-4.062, 13.876, 8.774], [0.726, 6.246, 8.774], [-4.062, 6.246, 8.774], [-1.153, 8.119, 9.389], [-5.94, 8.119, 9.389], [3.635, 8.119, 9.389], [-2.279, 9.538, 9.929], [-7.066, 9.538, 9.929], [-2.279, 1.908, 9.929], [-2.574, 13.36, 10.131], [2.226, 5.723, 10.105], [-2.55, 5.728, 10.102], [-3.585, 11.873, 10.731], [1.183, 4.244, 10.684], [-3.589, 4.248, 10.677], [-0.722, 10.06, 11.339], [-5.514, 10.045, 11.326], [-0.756, 2.428, 11.36], [-8.029, 7.057, 11.312], [1.568, 7.041, 11.298], [-3.19, 7.061, 11.292], [-5.874, 5.394, 11.762], [-5.908, 12.998, 11.754], [-1.136, 5.358, 11.773], [-0.086, 11.534, 12.324], [-4.918, 11.513, 12.351], [-0.095, 3.896, 12.336], [-4.566, 7.502, 12.765], [-4.636, 15.085, 12.78], [0.18, 7.486, 12.758], [-3.265, 9.032, 12.931], [-8.118, 8.973, 12.998], [1.536, 8.966, 12.965], [-1.707, 11.266, 13.711], [-6.612, 11.222, 13.658], [-1.67, 3.582, 13.826], [-4.005, 13.909, 14.021], [0.792, 6.316, 14.022], [-3.882, 6.402, 14.054], [-0.83, 8.618, 14.505], [-5.611, 8.626, 14.499], [-0.896, 0.901, 14.648], [-2.37, 9.709, 14.512], [-7.186, 9.668, 14.548], [2.377, 9.657, 14.568], [-2.147, 18.883, 16.96], [-0.275, 16.421, 16.862], [1.469, 14.08, 16.538], [3.348, 11.819, 16.808], [-4.392, 17.05, 16.846], [-2.535, 14.646, 16.789], [-0.722, 12.33, 16.818], [1.092, 10.048, 16.983], [-6.518, 15.148, 16.84], [-4.709, 12.906, 16.71], [1.853, 18.267, 17.042], [3.814, 15.722, 16.853], [-3.964, 21.109, 16.522], [-1.98, 20.879, 18.862], [-0.151, 18.504, 18.9], [1.746, 16.064, 18.818], [3.568, 13.797, 18.81], [-4.215, 19.142, 18.824], [-2.346, 16.721, 18.842], [-0.481, 14.388, 18.812], [1.331, 12.123, 18.832], [-6.385, 17.328, 18.85], [-4.537, 14.969, 18.84], [-2.724, 12.684, 18.879], [-0.868, 10.261, 18.893], [1.012, 7.88, 18.823], [-2.151, 18.793, 20.925], [-0.31, 16.446, 20.925], [1.532, 14.098, 20.925], [3.373, 11.75, 20.925], [-4.361, 17.032, 20.925], [-2.519, 14.685, 20.925], [-0.678, 12.337, 20.925], [1.164, 9.989, 20.925], [-6.57, 15.272, 20.925], [-4.729, 12.924, 20.925], [1.9, 18.206, 20.925], [3.742, 15.859, 20.925], [-3.992, 21.141, 20.925], [-1.967, 20.848, 22.962], [-0.125, 18.5, 22.962], [1.716, 16.152, 22.962], [3.557, 13.804, 22.962], [-4.176, 19.087, 22.962], [-2.335, 16.739, 22.962], [-0.494, 14.391, 22.962], [1.348, 12.044, 22.962], [-6.386, 17.326, 22.962], [-4.545, 14.978, 22.962], [-2.703, 12.631, 22.962], [-0.862, 10.283, 22.962], [0.979, 7.935, 22.962]]}, "structure_relaxed_by_DFT": {"cell_angstrom": [[4.788, 7.63, 0.0], [-9.575, 7.63, 0.0], [0.0, 0.0, 28.462]], "elements": ["Te", "Te", "Te", "O", "O", "O", "O", "O", "O", "O", "O", "O", "O", "O", "O", "Te", "Te", "Te", "Te", "Te", "Te", "O", "O", "O", "O", "O", "O", "O", "O", "O", "O", "O", "O", "Te", "Te", "Te", "Te", "Te", "Te", "O", "O", "O", "O", "O", "O", "O", "O", "O", "O", "O", "O", "Te", "Te", "Te", "Te", "Te", "Te", "O", "O", "O", "O", "O", "O", "O", "O", "O", "O", "O", "O", "Te", "Te", "Te", "Ag", "Ag", "Ag", "Ag", "Ag", "Ag", "Ag", "Ag", "Ag", "Ag", "Ag", "Ag", "Ag", "Ag", "Ag", "Ag", "Ag", "Ag", "Ag", "Ag", "Ag", "Ag", "Ag", "Ag", "Ag", "Ag", "Ag", "Ag", "Ag", "Ag", "Ag", "Ag", "Ag", "Ag", "Ag", "Ag", "Ag", "Ag", "Ag", "Ag", "Ag", "Ag", "Ag", "Ag", "Ag", "Ag", "Ag", "Ag", "Ag", "Ag", "Ag", "Ag"], "positions_angstrom": [[-2.52, 13.245, 5.5], [2.268, 5.615, 5.5], [-2.52, 5.615, 5.5], [-3.99, 12.123, 5.656], [0.797, 4.493, 5.656], [-3.99, 4.493, 5.656], [-0.762, 9.897, 6.436], [-5.55, 9.897, 6.436], [-0.762, 2.267, 6.436], [-7.94, 7.189, 6.24], [1.636, 7.189, 6.24], [-3.152, 7.189, 6.24], [-6.291, 5.097, 7.035], [-6.291, 12.727, 7.035], [-1.504, 5.097, 7.035], [-0.168, 11.277, 7.432], [-4.956, 11.277, 7.432], [-0.168, 3.647, 7.432], [-4.69, 7.7, 7.74], [-9.478, 7.7, 7.74], [0.097, 7.7, 7.74], [-3.539, 9.084, 8.291], [-8.326, 9.084, 8.291], [1.249, 9.084, 8.291], [-1.657, 10.963, 8.88], [-6.445, 10.963, 8.88], [-1.657, 3.333, 8.88], [-4.062, 13.876, 8.774], [0.726, 6.246, 8.774], [-4.062, 6.246, 8.774], [-1.153, 8.119, 9.389], [-5.94, 8.119, 9.389], [3.635, 8.119, 9.389], [-2.279, 9.538, 9.929], [-7.066, 9.538, 9.929], [-2.279, 1.908, 9.929], [-2.542, 13.335, 10.128], [2.253, 5.703, 10.11], [-2.52, 5.708, 10.094], [-3.578, 11.881, 10.733], [1.191, 4.242, 10.67], [-3.578, 4.243, 10.655], [-0.713, 10.06, 11.287], [-5.511, 10.046, 11.272], [-0.731, 2.421, 11.298], [-7.969, 7.069, 11.253], [1.606, 7.046, 11.262], [-3.151, 7.053, 11.243], [-5.88, 5.368, 11.697], [-5.941, 12.964, 11.684], [-1.137, 5.33, 11.702], [-0.102, 11.524, 12.298], [-4.973, 11.5, 12.35], [-0.118, 3.878, 12.32], [-4.558, 7.54, 12.701], [-4.617, 15.119, 12.697], [0.17, 7.502, 12.693], [-3.239, 9.04, 12.806], [-8.084, 8.946, 12.962], [1.491, 8.984, 12.913], [-1.69, 11.233, 13.635], [-6.631, 11.17, 13.565], [-1.714, 3.548, 13.664], [-4.061, 13.856, 13.868], [0.756, 6.319, 13.934], [-3.879, 6.442, 13.972], [-0.876, 8.594, 14.388], [-5.508, 8.696, 14.363], [-0.876, 0.905, 14.458], [-2.398, 9.69, 14.425], [-7.146, 9.63, 14.541], [2.394, 9.641, 14.501], [-2.142, 18.889, 16.872], [-0.282, 16.427, 16.843], [1.509, 14.067, 16.584], [3.379, 11.775, 16.789], [-4.405, 17.075, 16.86], [-2.54, 14.687, 16.782], [-0.715, 12.343, 16.784], [1.105, 10.06, 16.945], [-6.525, 15.174, 16.801], [-4.693, 12.916, 16.688], [1.874, 18.273, 16.976], [3.807, 15.775, 16.816], [-3.978, 21.129, 16.538], [-1.976, 20.874, 18.816], [-0.153, 18.518, 18.834], [1.742, 16.082, 18.792], [3.562, 13.803, 18.772], [-4.196, 19.142, 18.796], [-2.338, 16.732, 18.83], [-0.486, 14.396, 18.795], [1.332, 12.121, 18.802], [-6.39, 17.328, 18.842], [-4.542, 14.979, 18.81], [-2.726, 12.688, 18.837], [-0.87, 10.276, 18.855], [1.009, 7.886, 18.786], [-2.155, 18.801, 20.868], [-0.314, 16.453, 20.868], [1.528, 14.105, 20.868], [3.369, 11.758, 20.868], [-4.365, 17.04, 20.868], [-2.524, 14.692, 20.868], [-0.682, 12.344, 20.868], [1.159, 9.997, 20.868], [-6.575, 15.279, 20.868], [-4.733, 12.931, 20.868], [1.896, 18.214, 20.868], [3.737, 15.866, 20.868], [-3.997, 21.148, 20.868], [-1.971, 20.855, 22.905], [-0.13, 18.507, 22.905], [1.712, 16.16, 22.905], [3.553, 13.812, 22.905], [-4.181, 19.094, 22.905], [-2.339, 16.746, 22.905], [-0.498, 14.399, 22.905], [1.343, 12.051, 22.905], [-6.39, 17.333, 22.905], [-4.549, 14.986, 22.905], [-2.708, 12.638, 22.905], [-0.866, 10.29, 22.905], [0.975, 7.942, 22.905]]}, "run_times": ["search of a film's placings with PET-MAD (124 atoms): 92 s on 16 vCPUs (Intel Xeon).", "r²SCAN+rVV10 relaxation of a slab, 5 runs (52 to 124 atoms): 42 to 269 s each on 16 vCPUs (AMD EPYC).", "r²SCAN+rVV10 levels of a slab (124 atoms): 211 s on 16 vCPUs (Intel Xeon)."]}